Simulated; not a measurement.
{"formula": "CuZnSe2", "space_group": "Pmn2_1", "property": "optical response and colour of a metal", "method": {"name": "r²SCAN", "program": "dft", "known_error": "In our tests on 21 metals, its reflectance near 633 nm missed the measured one by 4 percentage points in the median, but by 19 to 28 in copper, TiN and AuAl₂, and in an earlier test by 38 in VN."}, "notes": ["The spectrum is that of independent particles, without local fields or spin–orbit coupling. The free electrons' damping isn't calculated, but taken as 0.1 eV. The transitions between bands are smeared by 0.1 eV, and their lifetimes, which would smooth peaks and dips, are left out.", "A reflectance is a flat surface's at normal incidence, and the colour is that of its mirror reflection in daylight. They and ε are means over polarisations. The film is free-standing and has that mean ε, and the sunlight is AM1.5G. The sphere is far smaller than the wavelength, and a value for a range is a mean over photon energy. The dip is the lowest clear local minimum from 390 to 750 nm, and its place is only rough.", "r²SCAN puts the filled d bands of Cu too high, so any transitions from them begin too low, in a true metal by some tenths of an eV.", "The lowest plasmon is taken as the first energy at which ε₁ rises through zero with an ε₂ under 2, or under 5 if that zero is sharp. The strongest peak of energy loss can lie far higher."], "caution": "The crystal's structure or ground state is in some doubt; see the notes after the results.", "structure": {"cell": {"a": 3.951, "b": 7.902, "c": 5.486}, "sites": [["Cu", "2a", 0, 0.1215, 0], ["Zn", "2a", 0, 0.6296, 0.0114], ["Se", "2a", 0, 0.3694, 0.2509], ["Se", "2a", 0, 0.8838, 0.2655]], "relaxed_in": "r²SCAN", "starting_structure": "a calculated one from the Alexandria database"}, "values": {"unscreened_plasma_energy_of_free_electrons_eV": 3.21, "least_unscreened_plasma_energy_over_polarisations_eV": 2.77, "polarisation_of_plasmon_and_onset": "along a", "lowest_plasmon_eV": 2.03, "interband_onset_eV": null, "width_of_clear_window_above_plasmon_eV": 0.0, "reflectance_percent": {"450 nm": 10, "550 nm": 4, "633 nm": 25, "650 nm": 32}, "permittivity_at_633_nm": {"ε1": -0.4, "ε2": 1.6}, "dip_in_reflectance": {"wavelength_nm": 550, "reflectance_percent": 4}, "interband_ε2": {"0.5 eV": 30, "0.75 eV": 15, "1 eV": 9.2, "1.25 eV": 5.8, "1.5 eV": 3.8, "2 eV": 1.4, "3 eV": 0.96, "5 eV": 4.9}, "plasmonic_quality_−ε1/ε2_at_633_nm": 0.24, "colour_CIELAB": {"L*": 35, "a*": 32, "b*": -5, "C*": 32}, "sunlight_absorbed_by_an_opaque_piece_percent": 59, "daylight_through_a_10_nm_film_percent": 88, "width_of_hyperbolic_range_eV": 0.0, "absorption_of_a_small_sphere_in_water_um2_per_um3": {"400 to 700 nm": 13, "700 to 1350 nm": 27}, "mean_interband_ε2_from_800_to_2500_nm": 11}, "ground_state": {"method": "r²SCAN", "program": "dft", "energy_above_hull_meV_per_atom": 47, "magnetic_order": "none"}, "notes_on_the_results": {"notes": ["The free electrons' plasma energy is 3.21 eV (3.8 along a, 2.8 along b and 3.0 along c). The plasmon is given for light polarised along a, where the crystal conducts best. With the transitions between bands, the lowest plasmon lies at 2.03 eV, where that polarisation's ε₁ rises through zero and ε₂, with the free electrons' part, is 1.2. By axis, the lowest plasmons are: 2.03 eV along a, 1.95 eV along b and 2.07 eV along c.", "Up to 8 eV, the mean ε₂ of the transitions between bands has local peaks of 1.2 at 2.6 eV and 9.7 at 5.7 eV. For light polarised along a, the ε₂ of the transitions between bands is already over 1 at 0.3 eV, the lowest energy that is looked at, so no onset is given. But it falls under 1 higher up. Counting only energies below 5 eV, it stays there longest from 2.06 eV, and that stretch ends at 3.49 eV. It is over 1 at the plasmon, so no clear window, in which it would stay under 1, opens there.", "At 633 nm, by axis, ε is −0.47 + 1.4i along a, 0.04 + 1.4i along b and −0.77 + 2.1i along c. Depending on the polarisation, it reflects 27% along a, 17% along b and 31% along c, a contrast of 14 points.", "Between 0.5 and 5 eV, a small sphere of it in water absorbs with its most prominent peak at 1.72 eV, where its cross-section for each volume is 53 μm² per μm³ and ε is −2.3 + 2.4i. The sphere's plasmon needs ε₁ near −3.5 and a small ε₂.", "From 1.96 eV to 2.07 eV, ε₁ is negative for one polarisation and positive for another, and that is the widest of several such stretches. But to count as hyperbolic it has to be larger in size than ε₂ in both, and no such range is 0.05 eV wide. Within that stretch it comes nearest at 1.99 eV, where ε is −0.25 + 1.3i along a, 0.33 + 1.3i along b and −0.54 + 2.0i along c.", "The remaining notes are on the crystal's structure and ground state.", "Another structure of this formula, one from Alexandria in space group R3m, lies 6 meV per atom below the crystal."]}, "run_times": {"this_property": ["r²SCAN single point with independent-particle optics (8 atoms, 336 k-points, 84-point k-mesh for the optics, 113 bands, k·p interpolation between the k-points): 76 s on 4 vCPUs (Intel Xeon)."]}}